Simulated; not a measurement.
{"formula": "Ba2C", "space_group": "P4/mmm", "property": "plasma frequency and Fermi velocity", "method": {"name": "r²SCAN", "program": "The DFT code and BoltzTraP2 26.3.1", "known_error": "In our tests on 28 metals, its plasma frequencies missed the measured ones by 13% in the median and were mostly too high, most of all in the magnets Fe and FeSn, at 1.7 and 2.6 times the measured."}, "notes": ["BoltzTraP2 interpolated the bands from 90 irreducible k-points. The sums over the Fermi surface are at 300 K, without spin–orbit coupling. The plasma frequency is Drude's, unscreened. All electrons are taken to have one mean free path λ, which isn't calculated. Correlations that make electrons heavier are left out.", "These are the figures of the magnetic order that is given, and can change much with that order."], "caution": "The crystal's structure or ground state is in some doubt; see the notes after the results.", "structure": {"cell": {"a": 4.315, "c": 14.132}, "sites": [["Ba", "1a", 0, 0, 0], ["Ba", "1b", 0, 0, 0.5], ["Ba", "2h", 0.5, 0.5, 0.2447], ["C", "2h", 0.5, 0.5, 0.045]], "relaxed_in": "r²SCAN", "starting_structure": "a calculated one from the Open Quantum Materials Database"}, "values": {"plasma_frequency_eV": 1.89, "rms_fermi_velocity_1e5_m_per_s": 2.93, "resistivity_times_mean_free_path_1e-16_ohm_m2": 43.4, "lowest_plasma_frequency_eV": 1.48, "highest_plasma_frequency_eV": 2.07, "resistivity_times_mean_free_path_along_best_axis_1e-16_ohm_m2": 36.5, "resistivity_times_mean_free_path_along_worst_axis_1e-16_ohm_m2": 69.5, "spin_polarisation_of_current_percent": -4}, "ground_state": {"method": "r²SCAN", "program": "dft", "energy_above_hull_meV_per_atom": 39, "magnetic_order": "ferromagnetic", "kind_of_order_is_decided_in_this_method": false}, "notes_on_the_results": {"notes": ["The plasma frequency is 2.07 eV in the ab plane and 1.48 along c, with a root mean square of 1.89.", "The resistivity times λ is 36.5 × 10⁻¹⁶ Ω m² in the ab plane and 69.5 along c, with a harmonic mean of 43.4.", "The mean plasma frequency is 1.31 eV for the majority spin and 1.36 eV for the minority spin, which add in squares. In these sums the two spins have 0.30 and 0.40 states per eV and atom, with root-mean-square velocities of 3.10 and 2.80 × 10⁵ m/s. With one relaxation time, the current's spin polarisation is 4%, in favour of the minority spin.", "The remaining notes are on the crystal's structure and ground state.", "DFT often gives a metal weak moments that the real one lacks, so this one's may not be real."]}, "run_times": {"this_property": ["r²SCAN single point with band energies, 3 runs (6 atoms, 324 k-points, spin-polarised): from 8 s (bands at 90 k-points) to 28 s (bands at 320 k-points) on 16 vCPUs (AMD EPYC), summing to 46 s.", "BoltzTraP2, band interpolation and Boltzmann transport, 2 runs (6 atoms): 3 s (14 bands, 90 irreducible k-points) and 4 s (13 bands, 44 irreducible k-points) on 4 vCPUs (Intel Xeon).", "Together these used 13 vCPU-minutes."]}}